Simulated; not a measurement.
{"formula": "Ba2Pt3Sn4Ge", "space_group": "P-4m2", "property": "electric field gradients and quadrupole couplings", "method": {"name": "r²SCAN", "program": "dft", "known_error": "These runs use's own PAW data, which differ from the ground state's."}, "notes": ["The gradients are for atoms at rest. Vzz is the tensor's principal value of largest size. A coupling is the size of eQVzz/h, for the isotope's tabulated quadrupole moment Q (Stone, IAEA, INDC(NDS)-0833, 2021). A site's number counts its element's sites in the structure's order.", "Spin–orbit coupling is left out, which can move the gradients at and beside Pt and Sn. In our tests it moved some heavy elements' by next to nothing, and Bi's in Bi₂Se₃ by over half."], "structure": {"cell": {"a": 4.799, "c": 10.747}, "sites": [["Ba", "2g", 0, 0.5, 0.2455], ["Pt", "1a", 0, 0, 0], ["Pt", "2g", 0, 0.5, 0.62], ["Sn", "1c", 0.5, 0.5, 0.5], ["Sn", "1d", 0, 0, 0.5], ["Sn", "2g", 0, 0.5, 0.8699], ["Ge", "1b", 0.5, 0.5, 0]], "relaxed_in": "r²SCAN", "starting_structure": "a calculated one from the Alexandria database"}, "values": {"sites": {"Ba": {"Vzz_1e21_V_per_m2": -4.05, "asymmetry": 0.27, "isotope": "137Ba", "quadrupole_coupling_size_MHz": 23.1, "highest_NQR_line_MHz": 11.7}, "Pt1": {"Vzz_1e21_V_per_m2": -4.66, "asymmetry": 0.0, "Vzz_axis": "along c"}, "Pt2": {"Vzz_1e21_V_per_m2": -3.05, "asymmetry": 0.76, "Vzz_axis": "along c (towards a neighbouring Sn)"}, "Sn1": {"Vzz_1e21_V_per_m2": -11.7, "asymmetry": 0.0}, "Sn2": {"Vzz_1e21_V_per_m2": -9.16, "asymmetry": 0.0}, "Sn3": {"Vzz_1e21_V_per_m2": 11.6, "asymmetry": 0.01}, "Ge": {"Vzz_1e21_V_per_m2": -15.0, "asymmetry": 0.0, "isotope": "73Ge", "quadrupole_coupling_size_MHz": 71.3, "highest_NQR_line_MHz": 11.9}}}, "ground_state": {"method": "r²SCAN", "program": "dft", "energy_above_hull_meV_per_atom": 40, "magnetic_order": "none"}, "notes_on_the_results": {"notes": ["By Löwdin's projections in the DFT code, Pt1's d orbitals hold 9.13 electrons, and dxy + dx²−y² − (dxz + dyz)/2 − dz² is −0.05, with z along the axis of Vzz; Pt2's d orbitals hold 9.08 electrons, and dxy + dx²−y² − (dxz + dyz)/2 − dz² is −0.07, with z along the axis of Vzz. These counts move charge from anions to cations, so they compare only between sites with like neighbours, and to about 0.03 electron. A positive imbalance makes Vzz more positive, but uneven p orbitals, which aren't counted, often outweigh it.", "The gradient at Pt1 and Pt2 is what is left of large parts that cancel.", "At Ba, Sn1, Sn2, Sn3 and Ge, a coarser mesh of k-points may change the gradient by up to a quarter, or by 0.04 × 10²¹ V/m² where it is small.", "We haven't compared a gradient at Pt1 and Pt2 with measurement, so the known error doesn't cover it."]}, "run_times": {"this_property": ["r²SCAN single point with electric field gradients (10 atoms, 1,620 k-points): 2.2 min on 4 vCPUs (Intel Xeon).", "r²SCAN single point with electric field gradients on a coarser k-mesh as a check (10 atoms, 768 k-points): 79 s on 4 vCPUs (Intel Xeon).", "r²SCAN single point (10 atoms, 384 k-points): 52 s on 4 vCPUs (AMD EPYC).", "Together these used 17 vCPU-minutes."]}}